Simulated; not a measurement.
{"formula": "La4Ru2Ag5", "space_group": "P2/m", "property": "orbital make-up of the electronic states", "method": {"name": "r²SCAN, with Löwdin's projections of the states", "program": "our DFT code", "known_error": "In our tests on 61 crystals, our DFT code and VASP agreed within 0.05 eV on a centre and 1 point on a share nine times in ten, but another choice of orbitals often changes a share by 10 to 60% of itself, and typically moves a centre by 0.1 eV, or by 0.3 for an early metal's d and 0.7 for a metal's p."}, "notes": ["Our DFT code projects the states on free atoms' orbitals, made orthogonal by Löwdin's method, and our own script averages over energy, so counts and shares are approximate.", "A shell's centre is the mean energy of the middle 80% of its filled states, over all its element's atoms, and its marks are the means around their 10% and 90% points. Its count includes its share of the bonds, so a formally empty shell has one too.", "Energies are from the Fermi level, and states are counted down to −12 eV, or −17 for La 5d. A shell may have gaps between its marks, so its centre is a mean and needn't be a level. Weight in a distant band can pull a mark far out, and the centre too.", "Densities of states are of both spins, and are converged to about 5%, except beside narrow peaks and in dips. Those at the Fermi level are averaged over about 0.1 eV, so beside a steep edge they take in its tail.", "The rest of the states lies in shells that aren't named, such as most elements' outer s, or in no orbital, as between the atoms. Most metals' empty p shells aren't projected on, so their neighbours' counts and shares take in part of that weight.", "The d shell of La is wide enough to take in part of the neighbours' states, so its weight in the filled states and at the Fermi level can be too high.", "The f shell of La is empty in the free atom, so its count is mixed in from other states, and its weight in the filled states and at the Fermi level depends much on the projection."], "structure": {"cell": {"a": 7.489, "b": 4.106, "c": 8.794, "beta": 96.27}, "sites": [["La", "2m", 0.2689, 0, 0.595], ["La", "2m", 0.2959, 0, 0.1628], ["Ru", "2n", 0.4522, 0.5, 0.3581], ["Ag", "1b", 0, 0.5, 0], ["Ag", "2n", 0.0507, 0.5, 0.3383], ["Ag", "2n", 0.3358, 0.5, 0.8821]], "relaxed_in": "r²SCAN", "starting_structure": "a calculated one from the Alexandria database"}, "values": {"filled_shells": {"La 5d": {"electrons_per_atom": 2.2, "centre_eV": -2.12, "lower_mark_eV": -4.9, "upper_mark_eV": -0.4}, "La 4f": {"electrons_per_atom": 0.2, "centre_eV": -1.76, "lower_mark_eV": -4.5, "upper_mark_eV": -0.3}, "Ru 4d": {"electrons_per_atom": 7.4, "centre_eV": -1.99, "lower_mark_eV": -3.3, "upper_mark_eV": -0.7}, "Ag 4d": {"electrons_per_atom": 9.8, "centre_eV": -4.98, "lower_mark_eV": -5.6, "upper_mark_eV": -4.3}}, "states_at_the_fermi_level_per_eV_per_atom": 0.52, "mean_states_per_eV_per_atom_in_ranges_from_the_fermi_level": {"−1.5 to 0 eV": 0.65, "−0.3 to 0 eV": 0.55, "0 to 0.3 eV": 0.54, "0 to 1.5 eV": 0.79}, "shares_at_the_fermi_level_percent": {"La 5d": 45, "Ru 4d": 20, "La 4f": 4, "Ag 4d": 4, "the rest": 27}, "states_at_the_fermi_level_per_eV_per_atom_of_its_element": {"La 5d": 0.65, "La 4f": 0.064, "Ru 4d": 0.57, "Ag 4d": 0.041}}, "ground_state": {"method": "r²SCAN", "program": "our DFT code", "energy_above_hull_meV_per_atom": 50, "magnetic_order": "none"}, "notes_on_the_results": {"notes": ["Within 1.5 eV of the Fermi level the density of states, per eV and atom and averaged over about 0.1 eV, is highest (1.08) at the upper end of that range. Within 1.5 eV of the Fermi level it is lowest (0.52) at +0.10 eV."]}, "run_times": {"this_property": ["Our DFT code, r²SCAN single point with density of states (11 atoms, 180 k-points, 1,152-point k-mesh for the density of states): 57 s on 16 vCPUs (AMD EPYC)."]}}